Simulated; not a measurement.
{"formula": "La3Y2Sn3", "space_group": "P6_3/mcm", "property": "Bader charges", "method": {"name": "r²SCAN, with Bader's analysis of the density", "program": "our DFT code", "known_error": "In our tests on over 100 crystals, our DFT code's and VASP's mean charges of an element differed by 0.01 e in the median, and by about 0.3 e at most, in perchlorates, where our DFT code's match a calculation with all the electrons."}, "notes": ["A Bader charge is not an oxidation state: in a salt it's usually smaller, and in an alloy it also counts how the atoms share the space.", "Our own script averages the atoms' charges, and gives any maximum of the density on a bond between two like atoms of a non-metal or metalloid to those atoms.", "Electrons between the atoms, as in an electride, count as an atom's unless the density has a maximum there.", "The values leave out spin–orbit coupling.", "The remaining notes are on the crystal's structure and ground state.", "r²SCAN can give a metal moments that are too large, or that the real one lacks, and can choose the wrong order."], "structure": {"cell": {"a": 9.367, "c": 6.776}, "sites": [["La", "6g", 0.2564, 0, 0.25], ["Y", "4d", "1/3", "2/3", 0], ["Sn", "6g", 0.6075, 0, 0.25]], "relaxed_in": "r²SCAN", "starting_structure": "a calculated one from the Alexandria database"}, "values": {"mean_charges_e": {"La": 1.15, "Y": 1.43, "Sn": -2.08}, "mean_basin_volumes_Å3": {"La": 29.4, "Y": 19.4, "Sn": 43.0}, "electrons_outside_the_atoms_per_formula_unit": 0.08}, "ground_state": {"method": "r²SCAN", "program": "our DFT code", "energy_above_hull_meV_per_atom": 15, "magnetic_order": "ferromagnetic"}, "notes_on_the_results": {"notes": ["The density has maxima away from the nuclei, whose 0.08 electrons per formula unit belong to no atom."]}, "run_times": {"this_property": ["Our DFT code, r²SCAN single point with Bader charges (16 atoms, 216 k-points, spin-polarised): 76 s on 16 vCPUs (AMD EPYC)."]}}